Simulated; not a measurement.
{"formula": "SrMg10Zn2", "space_group": "Fmmm", "property": "optical response and colour of a metal", "method": {"name": "r²SCAN", "program": "dft", "known_error": "In our tests on 21 metals, its reflectance near 633 nm missed the measured one by 4 percentage points in the median, but by 19 to 28 in copper, TiN and AuAl₂, and in an earlier test by 38 in VN."}, "notes": ["The spectrum is that of independent particles, without local fields or spin–orbit coupling. The free electrons' damping isn't calculated, but taken as 0.1 eV. The transitions between bands are smeared by 0.1 eV, and their lifetimes, which would smooth peaks and dips, are left out.", "A reflectance is a flat surface's at normal incidence, and the colour is that of its mirror reflection in daylight. They and ε are means over polarisations. The film is free-standing and has that mean ε, and the sunlight is AM1.5G. The sphere is far smaller than the wavelength, and a value for a range is a mean over photon energy.", "The lowest plasmon is taken as the first energy at which ε₁ rises through zero with an ε₂ under 2, or under 5 if that zero is sharp. The strongest peak of energy loss can lie far higher. Over 8 eV ε₁ often grazes zero, so the plasmon can be many eV wide, and another zero could have counted. Its energy hasn't been tested against measurement."], "structure": {"cell": {"a": 5.752, "b": 14.322, "c": 14.405}, "sites": [["Sr", "4a", 0, 0, 0], ["Mg", "8e", 0.25, 0.25, 0], ["Mg", "16m", 0, 0.1046, 0.3853], ["Mg", "16m", 0, 0.1697, 0.1813], ["Zn", "8d", 0.25, 0, 0.25]], "relaxed_in": "r²SCAN", "starting_structure": "a calculated one from the Alexandria database"}, "values": {"unscreened_plasma_energy_of_free_electrons_eV": 4.82, "least_unscreened_plasma_energy_over_polarisations_eV": 4.32, "polarisation_of_plasmon_and_onset": "along a", "lowest_plasmon_eV": 10.77, "interband_onset_eV": null, "reflectance_percent": {"450 nm": 81, "550 nm": 82, "633 nm": 81, "650 nm": 81}, "permittivity_at_633_nm": {"ε1": -25, "ε2": 17}, "interband_ε2": {"0.5 eV": 142, "0.75 eV": 78, "1 eV": 52, "1.25 eV": 44, "1.5 eV": 31, "2 eV": 16, "3 eV": 5.1, "5 eV": 1.2}, "plasmonic_quality_−ε1/ε2_at_633_nm": 1.5, "colour_CIELAB": {"L*": 92, "a*": 0, "b*": 0, "C*": 0}, "sunlight_absorbed_by_an_opaque_piece_percent": 18, "daylight_through_a_10_nm_film_percent": 22, "width_of_hyperbolic_range_eV": 0.0, "absorption_of_a_small_sphere_in_water_um2_per_um3": {"400 to 700 nm": 9.3, "700 to 1350 nm": 2.3}, "mean_interband_ε2_from_800_to_2500_nm": 62}, "ground_state": {"method": "r²SCAN", "program": "dft", "energy_above_hull_meV_per_atom": 20, "magnetic_order": "none"}, "notes_on_the_results": {"notes": ["The free electrons' plasma energy is 4.82 eV (5.6 along a, 4.5 along b and 4.3 along c). The plasmon is given for light polarised along a, where the crystal conducts best. With the transitions between bands, the lowest plasmon lies at 10.77 eV, where that polarisation's ε₁ rises through zero and ε₂, with the free electrons' part, is 0.15.", "For light polarised along a, the ε₂ of the transitions between bands is already over 1 at 0.3 eV, the lowest energy that is looked at, so no onset is given. A clear window, in which it stays under 1 just above the plasmon, is looked for only where the plasmon lies under 5 eV.", "At 633 nm, depending on the polarisation, it reflects 83% along a, 80% along b and 80% along c, a contrast of 3 points.", "The absorption of a small sphere of it in water has no strong, clear peak between 0.5 and 5 eV, but rises to 414 μm² per μm³ by 5 eV. The sphere's plasmon needs ε₁ near −3.5 and a small ε₂."]}, "run_times": {"this_property": ["r²SCAN single point with independent-particle optics (13 atoms, 256 k-points, 128-point k-mesh for the optics, 159 bands, k·p interpolation between the k-points): 2.3 min on 4 vCPUs (AMD EPYC)."]}}